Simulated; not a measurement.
{"material": "amorphous Ge₂₂Te₅₅Se₂₃", "family": "selector and phase-change alloys", "design": {"base": "Te", "second": "Se", "second_percent": 23, "third": "Ge", "third_percent": 22, "fourth": null, "fourth_percent": 0}, "nominal_atomic_percent": {"Ge": 22.0, "Se": 23.0, "Te": 55.0}, "method": "One cell of this glass, which learned potentials quenched from the melt and DFT then relaxed. One cell's values scatter about the glass's. The melts were cooled under a load, which was chosen to bring six trial glasses near their measured densities. So fast a quench leaves more disorder than a real glass has, and the composition may really crystallise or unmix. VASP then calculated the cells in r²SCAN+rVV10 at one k-point, without spin. A cell counts as relaxed if no force is over 0.15 eV/Å. A learned potential proposes how the ions follow a strain or a field, and directions in which it slides are pinned. That can leave one cell's modulus a fifth too high. The moduli are Voigt's averages, an upper bound. Neighbours are counted within 0.4 Å of the sum of their covalent radii but not across four-membered rings, and their means are over the atoms. The mean bond length averages each kind of bond's median. The formation energy is from the elements' crystals and molecules, whose runs had their own cutoff and k-meshes, with no correction. The electrons' responses are plain r²SCAN's. The spectrum is of independent electrons on a finer mesh, with the empty bands raised by HSE06's shift. Tauc's line is fitted where α is 100,000 to 400,000 per cm. The index is at 1550 nm, from that spectrum alone. The index leaves out the defects' absorption, below the Tauc gap or under 0.25 eV in r²SCAN. A nearly gapless cell's index can be a fifth from the others'.", "check_against_measurements": {"summary": "Against measurements on chalcogenide films and glasses, this method's mean error, and its root-mean-square error in a change, were: density 3% low and 4% (32 cases, and 1 with no value); Young's modulus 14% low and 20% (32 cases); index 7% high and 11% (18 cases); dielectric constant κ 4% high and 24% (8 cases, and 2 with no value); Tauc gap 22% low and 29% (27 cases). Over amorphous materials of all sorts, they were 1% high and 2% for 50 bond lengths, and 1% high and 13% for 53 coordination numbers. Between like materials the Tauc gap did no better than predicting no change. There were too few cases to judge dielectric constant κ. No formation energy or thermal conductivity was compared.", "properties": {"density": {"bar": "met", "least_change_taken_as_resolved": "10%"}, "Young's modulus": {"bar": "missed, with an error in a change of 20%, against a bar of 13% and 44% for predicting no change", "least_change_taken_as_resolved": "22%"}, "refractive index": {"bar": "missed, with an error in a change of 11%, against a bar of 3.5% and 22% for predicting no change", "least_change_taken_as_resolved": "13%"}, "mean bond length": {"bar": "missed, with an error in a change of 2.7% among films, against a bar of 2% and 22% for predicting no change", "least_change_taken_as_resolved": "4%"}, "mean coordination number": {"bar": "missed, with an error in a change of 13% (15% among films), against a bar of 10% and 69% for predicting no change", "least_change_taken_as_resolved": "17%"}}, "failed": {"Tauc gap, between like materials": "an error in a change of 29%, against a bar of 9% and 24% for predicting no change"}}, "atoms_in_the_cell": {"Ge": 22, "Se": 23, "Te": 55}, "density_g_per_cm3": 5.099, "youngs_modulus_gpa": 18.948, "mean_coordination": 2.52, "mean_bond_length_angstrom": 2.603, "formation_energy_ev_per_atom": -0.001, "bulk_modulus_gpa": 14.959, "shear_modulus_gpa": 7.351, "failures": [], "structure_from_the_learned_potential": {"cubic_cell_side_angstrom": 14.926, "positions_angstrom": {"Ge": [[9.131, 0.25, 9.934], [2.401, 3.584, 2.931], [7.134, 3.942, 13.849], [3.461, 11.955, 13.48], [10.318, 9.13, 11.705], [12.465, 7.26, 8.013], [14.625, 8.985, 1.018], [12.441, 3.952, 12.841], [9.887, 3.026, 1.271], [3.793, 12.967, 1.947], [10.091, 11.125, 0.082], [3.099, 8.702, 14.813], [0.573, 1.78, 5.329], [10.696, 12.74, 11.651], [3.685, 0.671, 10.068], [4.128, 13.331, 10.902], [4.8, 5.307, 0.609], [11.311, 14.221, 1.711], [3.854, 12.283, 7.647], [9.402, 5.432, 11.205], [14.155, 6.981, 11.228], [7.396, 12.434, 3.171]], "Se": [[10.68, 5.706, 13.137], [10.558, 1.363, 2.866], [11.845, 11.979, 13.635], [0.94, 9.23, 13.919], [5.439, 12.047, 9.377], [7.107, 4.954, 11.706], [5.483, 11.323, 1.931], [12.333, 14.012, 10.555], [8.706, 14.029, 11.986], [12.889, 5.682, 9.725], [9.895, 10.959, 10.275], [3.42, 6.489, 14.033], [9.85, 4.016, 9.357], [8.812, 2.288, 14.206], [0.496, 4.047, 4.279], [7.175, 5.885, 0.364], [2.107, 12.229, 11.538], [4.663, 0.019, 1.088], [9.176, 7.618, 10.243], [4.641, 9.911, 13.504], [5.124, 13.588, 13.034], [10.103, 7.161, 7.482], [2.049, 12.317, 0.429]], "Te": [[13.917, 11.24, 2.082], [1.416, 7.931, 10.174], [6.685, 0.19, 3.03], [2.911, 5.58, 10.327], [13.406, 6.207, 5.854], [2.43, 12.861, 4.226], [4.734, 3.058, 14.249], [11.041, 1.961, 10.374], [7.247, 4.702, 6.633], [7.011, 0.931, 8.579], [1.759, 1.772, 11.346], [7.463, 9.598, 6.329], [13.18, 9.762, 8.412], [10.282, 13.565, 8.251], [12.966, 9.191, 12.007], [9.416, 3.78, 5.307], [11.211, 9.985, 2.326], [3.134, 1.307, 3.93], [3.17, 9.159, 2.442], [5.12, 6.935, 9.488], [0.487, 14.175, 8.443], [5.257, 2.52, 5.437], [4.198, 5.476, 3.119], [1.391, 9.448, 5.942], [1.428, 0.587, 0.34], [3.612, 3.697, 7.38], [10.564, 12.096, 4.174], [0.991, 7.413, 2.638], [12.43, 7.762, 0.237], [7.85, 13.397, 6.831], [12.916, 2.223, 6.588], [14.396, 0.008, 3.489], [10.766, 6.675, 4.993], [1.732, 10.904, 8.275], [8.282, 4.556, 2.726], [2.45, 5.85, 6.183], [7.577, 7.479, 4.468], [12.731, 5.877, 2.242], [11.8, 0.652, 14.32], [8.894, 9.119, 13.903], [4.766, 11.671, 5.293], [3.045, 14.919, 7.515], [14.804, 1.88, 9.061], [13.678, 10.36, 5.726], [4.343, 7.83, 6.974], [8.259, 9.068, 2.286], [12.629, 14.595, 5.631], [12.49, 3.388, 0.644], [1.481, 3.399, 0.503], [5.573, 2.374, 10.542], [14.438, 0.403, 13.286], [8.748, 13.238, 0.83], [10.154, 10.198, 6.158], [14.737, 5.386, 13.124], [8.896, 0.311, 4.94]]}}, "structure_relaxed_by_dft": {"cubic_cell_side_angstrom": 15.033, "positions_angstrom": {"Ge": [[9.285, 0.347, 9.991], [2.547, 3.699, 2.844], [7.342, 3.901, 13.82], [3.363, 12.021, 13.671], [10.422, 9.159, 11.825], [12.581, 7.347, 8.091], [14.646, 9.027, 1.106], [12.638, 3.896, 12.919], [9.987, 2.934, 1.229], [3.813, 13.107, 1.984], [10.07, 11.157, 0.074], [3.062, 8.737, 0.012], [0.758, 1.904, 5.315], [10.651, 12.781, 11.796], [3.52, 0.487, 10.087], [3.93, 13.303, 11.001], [4.99, 5.335, 0.509], [11.037, 14.259, 1.772], [3.741, 12.33, 7.636], [9.616, 5.438, 11.166], [14.315, 7.114, 11.415], [7.403, 12.439, 3.182]], "Se": [[10.862, 5.661, 13.133], [10.399, 1.275, 2.922], [11.835, 12.103, 13.77], [0.902, 9.238, 14.134], [5.297, 12.132, 9.423], [7.386, 4.705, 11.588], [5.398, 11.37, 2.08], [12.387, 13.946, 10.645], [8.724, 14.192, 12.022], [13.136, 5.821, 9.83], [9.855, 11.005, 10.444], [3.506, 6.564, 14.17], [10.243, 4.099, 9.281], [8.961, 2.184, 14.253], [0.641, 4.161, 4.201], [7.367, 5.884, 0.184], [1.972, 12.146, 11.737], [4.819, 15.001, 1.078], [9.35, 7.661, 10.307], [4.599, 10.011, 13.779], [4.991, 13.67, 13.095], [10.28, 7.232, 7.386], [2.0, 12.463, 0.528]], "Te": [[13.895, 11.335, 2.038], [1.516, 8.086, 10.491], [6.662, 0.076, 3.155], [2.922, 5.676, 10.458], [13.693, 6.275, 6.014], [2.463, 13.091, 4.279], [4.898, 3.102, 14.213], [11.054, 2.151, 10.68], [7.607, 4.894, 6.588], [7.296, 1.176, 8.473], [1.819, 1.958, 11.368], [7.109, 9.297, 6.51], [13.06, 9.898, 8.46], [10.733, 13.746, 8.55], [13.059, 9.319, 12.109], [9.662, 3.888, 5.2], [11.186, 10.146, 2.374], [3.246, 1.408, 3.898], [3.016, 9.217, 2.56], [5.185, 6.928, 9.58], [0.353, 14.38, 8.49], [5.218, 2.558, 5.553], [4.482, 5.456, 3.039], [1.159, 9.652, 5.962], [1.577, 0.626, 0.249], [3.666, 3.81, 7.487], [10.707, 12.513, 4.027], [0.87, 7.433, 2.738], [12.423, 7.765, 0.423], [7.958, 13.195, 7.12], [12.97, 2.27, 6.518], [14.697, 0.177, 3.442], [11.161, 6.77, 4.953], [1.577, 11.023, 8.325], [8.469, 4.589, 2.641], [2.587, 5.918, 6.145], [7.804, 7.464, 4.443], [12.843, 5.784, 2.282], [12.072, 0.479, 14.522], [9.009, 9.052, 14.03], [4.678, 11.634, 5.299], [2.964, 14.978, 7.517], [14.698, 1.941, 8.917], [13.521, 10.455, 5.765], [4.242, 8.032, 7.214], [8.212, 9.266, 2.359], [12.89, 14.737, 5.56], [12.592, 3.162, 0.632], [1.784, 3.437, 0.368], [5.584, 2.008, 10.518], [14.796, 0.666, 13.199], [8.613, 13.241, 0.751], [9.493, 10.89, 6.343], [14.882, 5.433, 13.266], [8.801, 0.079, 5.295]]}}, "run_times": ["melt and quench on a learned NEP in LAMMPS, and an anneal on PET-MAD-S 1.6, 6 runs (100 atoms): 717 to 1,240 s each on 4 vCPUs (AMD EPYC, Intel Xeon).", "r²SCAN+rVV10 relaxation in VASP, 6 runs (100 atoms): 1,295 to 2,017 s each on 16 vCPUs (AMD EPYC, Intel Xeon).", "r²SCAN response to a field in VASP, 4 runs (100 atoms): 1,516 to 4,209 s each on 16 vCPUs (AMD EPYC, Intel Xeon).", "r²SCAN+rVV10 force constants in VASP, 4 runs (100 atoms): 700 to 1,007 s each on 16 vCPUs (AMD EPYC, Intel Xeon).", "r²SCAN+rVV10 elastic constants in VASP, 6 runs (100 atoms): 1,000 to 2,084 s each on 16 vCPUs (AMD EPYC).", "HSE06 levels in VASP, 4 runs (100 atoms): 172 to 287 s each on 16 vCPUs (AMD EPYC, Intel Xeon).", "r²SCAN optical spectrum in VASP, 4 runs (100 atoms): 640 to 1,107 s each on 16 vCPUs (AMD EPYC, Intel Xeon)."]}